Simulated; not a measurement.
{"formula": "YGaSe2", "space_group": "R-3m", "property": "spin–orbit splittings at the band edges", "method": {"name": "r²SCAN with spin–orbit coupling", "program": "dft", "known_error": "In our tests on 11 semiconductors with no atom heavier than tellurium, r²SCAN's split-off energies were typically 5% under the measured ones (in Carrier and Wei, arXiv:cond-mat/0403409), while its gaps are usually too narrow, and its spin splittings have had only one test against measurement (Sakano et al., arXiv:1205.3005)."}, "notes": ["The bands, and so the gap, were made self-consistent with spin–orbit coupling, with no atom moved.", "The crystal has an inversion, which with time reversal keeps every level twofold, so no band's spins are split.", "Coordinates of k are in the reciprocal axes of the conventional cell."], "caution": "The crystal's structure or ground state is in some doubt; see the notes after the results.", "values": {"r²SCAN_gap_without_the_coupling_eV": 0.63, "r²SCAN_gap_with_the_coupling_eV": 0.61, "valence_top_at": "zone-boundary point k = (0, 0, 1.5)", "conduction_bottom_at": "zone-boundary point k = (0, 0.5, 1)", "valence_spin_splitting_meV": 0, "valence_spin_splitting_coefficient_α_eV_Å": 0, "conduction_spin_splitting_meV": 0, "conduction_spin_splitting_coefficient_α_eV_Å": 0}, "structure": {"cell": {"a": 4.09, "c": 21.554}, "sites": [["Y", "3a", 0, 0, 0], ["Ga", "3b", 0, 0, 0.5], ["Se", "6c", 0, 0, 0.2579]], "relaxed_in": "r²SCAN+rVV10", "starting_structure": "a calculated one from the Alexandria database"}, "ground_state": {"method": "r²SCAN+rVV10", "program": "dft", "energy_above_hull_meV_per_atom": 130, "magnetic_order": "none"}, "notes_on_the_results": {"notes": ["Without the coupling, neither edge is a threefold level that lies clear of the other bands, so no split-off energy is given.", "The remaining notes are on the crystal's structure and ground state.", "At its size, the gap in r²SCAN+rVV10 is typically 20 to 40% too narrow, by our tests, and can be under half the real one."]}, "run_times": {"this_property": ["r²SCAN single point, 2 runs (4 atoms): 4 s (108 k-points) and 7 s (392 k-points) on 4 vCPUs (AMD EPYC).", "r²SCAN single point with band energies, 3 runs (4 atoms, 256 k-points): from 5 s (bands at 12 k-points) to 8 s (bands at 150 k-points) on 4 vCPUs (AMD EPYC), summing to 20 s.", "r²SCAN+SOC single point with band energies (4 atoms, 196 k-points, with a search for the band edges over many further k-points): 5 s on 16 vCPUs (AMD EPYC).", "Together these used 3.4 vCPU-minutes."]}}